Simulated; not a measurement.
{"formula": "Rh2Sn3S3", "space_group": "R-3", "property": "Mössbauer parameters", "of": {"nucleus": "119Sn"}, "method": {"name": "r²SCAN", "program": "dft", "known_error": "In our tests its isomer shifts missed 27 measured ones by 0.12 mm/s on average, and its splittings were typically a quarter off, and too large for tin(II)."}, "notes": ["The parameters are for atoms at rest. Velocities are for the γ ray of 23.87 keV. The splitting has the sign of eQVzz, for the excited level's tabulated quadrupole moment Q of −132 mb (Stone, IAEA, INDC(NDS)-0833, 2021). A site's number counts its element's sites in the structure's order.", "The isomer shift is against CaSnO₃ or SnO₂, from the density at the nucleus by a straight line that is fitted to the measured shifts of 27 sites. How well it ranks similar crystals hasn't been tested.", "Spin–orbit coupling is left out, which can move the gradients at and beside Sn. In our tests it moved some heavy elements' by next to nothing, and Bi's in Bi₂Se₃ by over half."], "values": {"sites": {"Sn1": {"isomer_shift_mm_per_s": 2.18, "quadrupole_splitting_mm_per_s": 2.97, "Vzz_1e21_V_per_m2": -33.8, "asymmetry": 0.61, "Vzz_axis": "at 27° to its shortest bond (to Rh)"}, "Sn2": {"isomer_shift_mm_per_s": 2.18, "quadrupole_splitting_mm_per_s": 2.94, "Vzz_1e21_V_per_m2": -33.6, "asymmetry": 0.59, "Vzz_axis": "at 25° to its shortest bond (to Rh)"}}, "mean_isomer_shift_mm_per_s": 2.18}, "structure": {"cell": {"a": 12.364, "c": 15.125}, "sites": [["Rh", "6c", 0, 0, 0.2427], ["Rh", "18f", -0.0005, 0.4973, 0.2414], ["Sn", "18f", 0.0157, 0.1774, 0.3394], ["Sn", "18f", 0.0579, 0.6011, 0.6027], ["S", "18f", 0.0191, 0.1824, 0.8337], ["S", "18f", 0.0509, 0.5998, 0.0995]], "relaxed_in": "r²SCAN", "starting_structure": "a calculated one from the Alexandria database"}, "ground_state": {"method": "r²SCAN", "program": "dft", "energy_above_hull_meV_per_atom": 0, "magnetic_order": "none"}, "notes_on_the_results": {"notes": ["By Löwdin's projections, Sn1's valence shell holds 1.48 s and 2.18 p electrons, of which the p orbital along the axis of Vzz holds 0.94 electrons, and the two across it 0.62 each on average; Sn2's valence shell holds 1.48 s and 2.18 p electrons, of which the p orbital along the axis of Vzz holds 0.94 electrons, and the two across it 0.62 each on average. These counts move charge from anions to cations, so they compare only between sites with like neighbours, and to about 0.03 electron. In our tests such counts followed large changes of a gradient, but not always those of about 10%. In a few test crystals an s electron was worth about +3.6 mm/s of shift, and a p electron −0.4.", "The remaining notes are on the crystal's structure and ground state.", "At its size, the gap in r²SCAN is typically 20 to 40% too narrow, by our tests, and can be under half the real one."]}, "run_times": {"this_property": ["r²SCAN single point with electric field gradients (32 atoms, 54 k-points): 16 s on 16 vCPUs (AMD EPYC).", "r²SCAN single point (32 atoms, 54 k-points): 18 s on 16 vCPUs (AMD EPYC).", "Together these used 9.1 vCPU-minutes."]}}